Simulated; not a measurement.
{"material": "amorphous SiO₂/largely crystalline HfO₂ with an oxide layer of 75% Yb and 25% In", "family": "dipole layers between amorphous silica and largely crystalline hafnia", "design": {"dopant": "Yb", "codopant": "In", "share": 25}, "added_cations_1e14_per_cm2": {"In": 1.81, "Yb": 5.44}, "method": "Learned potentials made this structure. NEP89 quenched the two films, and PET-MAD relaxed them, and then, with every mass set to 25 u, melted the middle of the stack at 5000 K, held it at 3200 K for 4.5 ps, cooled it to 1400 K in 9 ps and then to 100 K, and relaxed it. r²SCAN in VASP at 420 eV (PAW, Γ point, dipole correction) then relaxed it for up to 12 steps, towards 0.12 eV/Å. Atoms tagged 0 stayed where the potentials put them, and those tagged 2 moved as one body. A threshold shift is the vacuum step of a blank, which is the same stack with a layer of HfO₂, less this stack's. The learned potential is poor for open 4f shells, so it melted Lu in place of Yb, and only the DFT relaxation tells the two apart. There Yb is trivalent, with its 4f electrons held in the core, so their levels are left out of the gap. Our DFT code has no PAW file of Eu, Gd or Yb with 4f in the core, so VASP calculated these cells. The undoped ones are our DFT code's.", "check_against_measurements": "This method missed its check: for six elements, differences between mean shifts were 0.32 V off, where 0.25 was allowed and predicting no change gives 0.44. That supports a large change's direction, and not its size. The other quantities are unchecked. No measured shift was compared for In. No measured shift was compared for Yb.", "limits": "There is no silicon channel, gate metal or fixed charge, and the layer was put at the interface by hand. The potentials have no explicit long-range electrostatics. PET-MAD's energies favour large dipoles more than r²SCAN's do, so it probably exaggerates differences between layers. The slab's free faces can set its gap. The melt's height is fixed by an assumed volume for each oxide, which the added thickness mostly repeats.", "note": "This is one small glass. Its step scatters from glass to glass by 0.6 to 1.2 V, depending on the layer, so only the mean of many is a prediction. A state's shares are of its weight inside VASP's PAW spheres, and another division would give other shares.", "zero_of_the_shifts": "The blank only adds HfO₂ to HfO₂, which should shift nothing, yet its vacuum step lies 0.26 ± 0.05 V from that of the stack with no layer, for an unknown cause. So the zero of these shifts is unsure by about that much, and those from the blank were mostly more negative than the measured ones. This layer's mean shift is negative from the blank and positive from the stack with no layer, so the calculation doesn't show which way it moves a threshold.", "threshold_shift_of_all_cells_V": {"mean": -0.165, "standard_error": 0.072, "cells": 125, "mean_from_the_stack_with_no_layer": 0.103}, "r2SCAN": {"vacuum_step_hafnia_less_silica_eV": -0.898, "slab_gap_eV": 4.248, "highest_filled_state_shares": {"O": 0.95, "Si": 0.0, "Hf": 0.05, "Yb": 0.0, "In": 0.0}, "lowest_empty_state_shares": {"O": 0.25, "Si": 0.0, "Hf": 0.43, "Yb": 0.06, "In": 0.26}, "threshold_shift_V": -0.942, "largest_force_left_eV_per_angstrom": 0.108, "dopants": {"In": {"effective_coordination_number": 5.73, "oxygen_bond_angstrom": 2.177, "share_of_its_oxygens_on_Si": 0.38, "share_of_its_oxygens_on_Hf": 0.62}, "Yb": {"effective_coordination_number": 5.2, "oxygen_bond_angstrom": 2.206, "share_of_its_oxygens_on_Si": 0.61, "share_of_its_oxygens_on_Hf": 0.43}}, "Si_O_Si_bridges": 40, "oxygens_on_one_Si": 16, "O_O_bonds": 0}, "structure_from_the_learned_potentials": {"cell_angstrom": [10.5, 10.5, 29.0], "elements": "O Si O Si O O Si Si O Si O Si O O O O Si O O O O Si Si O O O Si O O O O O Si O O O O Si O O O O Si O O Si Si Si O O O Si O O Si O O O O O O Si Si O O O O O Si Si Si Si O Hf O O Hf O O O Hf Hf O O O Hf O Hf O Hf O O Hf O O O O Hf O O O O O Hf Hf O O Hf Hf O O Hf Hf O Hf O O Hf O O O O O O O O Hf O Hf O Hf O O O O O O Hf O O O Hf Hf Hf O Yb O In Yb O O O O Yb O O Yb O O Yb O O In Yb", "tags": "00111000011111000101011110011001010101110110101111110011011000000000001111222222211212111121222212111111212122222222212111122221112212121111211111111111111111111111", "positions_angstrom": [[10.264, 2.8, 5.427], [2.263, 7.018, 6.972], [10.404, 4.874, 12.9], [7.804, 8.291, 13.152], [3.649, 6.958, 10.984], [3.798, 2.827, 8.216], [10.419, 5.594, 7.467], [8.931, 3.667, 5.936], [3.517, 6.931, 5.968], [3.269, 9.786, 15.123], [7.123, 0.448, 10.159], [4.65, 2.744, 9.633], [7.612, 4.641, 11.958], [5.098, 9.478, 11.057], [2.628, 7.058, 8.552], [5.298, 7.05, 7.792], [6.586, 6.3, 8.384], [10.148, 1.838, 13.014], [7.691, 7.498, 8.45], [8.961, 6.451, 10.48], [1.378, 5.684, 6.788], [0.809, 1.68, 11.921], [7.473, 0.788, 13.279], [8.924, 2.455, 9.836], [0.614, 0.417, 10.89], [4.754, 1.205, 6.275], [3.985, 2.627, 6.612], [7.88, 1.664, 14.582], [6.46, 8.224, 14.073], [5.816, 10.239, 8.246], [1.142, 0.468, 6.057], [3.643, 9.179, 13.628], [9.658, 3.0, 8.497], [4.539, 2.978, 13.239], [2.437, 2.69, 6.064], [4.057, 3.785, 10.713], [10.167, 6.987, 8.244], [7.549, 5.972, 11.127], [6.29, 2.881, 9.669], [7.248, 9.7, 16.368], [7.506, 3.908, 5.15], [1.502, 8.414, 10.543], [5.614, 10.432, 9.867], [3.308, 9.922, 7.367], [0.921, 3.13, 11.116], [5.055, 7.336, 6.205], [0.56, 9.592, 9.961], [9.082, 7.538, 9.288], [6.446, 5.803, 9.917], [7.535, 1.956, 12.049], [9.536, 8.987, 9.839], [1.084, 4.616, 11.826], [1.452, 8.335, 6.463], [1.031, 9.946, 8.464], [2.3, 7.023, 10.171], [4.498, 1.185, 10.202], [5.306, 8.948, 5.982], [1.384, 5.746, 10.694], [7.09, 7.402, 11.895], [5.923, 6.235, 5.34], [10.247, 4.506, 8.649], [1.723, 9.815, 7.042], [6.281, 4.722, 5.911], [6.855, 5.044, 7.4], [4.933, 3.802, 5.983], [8.547, 2.899, 7.319], [9.44, 5.187, 6.246], [0.447, 2.175, 7.912], [0.943, 2.064, 6.342], [4.836, 10.209, 6.94], [4.044, 4.223, 12.287], [7.476, 2.003, 10.393], [2.477, 0.016, 18.125], [9.213, 6.03, 15.071], [0.639, 6.416, 23.787], [0.634, 8.858, 23.849], [9.389, 2.47, 23.426], [2.385, 6.465, 21.828], [4.134, 6.415, 23.785], [2.386, 1.218, 21.844], [2.385, 7.711, 23.417], [4.282, 4.027, 17.87], [0.897, 2.364, 18.99], [9.385, 9.19, 22.035], [1.718, 9.753, 15.522], [5.888, 2.47, 23.426], [4.005, 2.499, 19.145], [7.674, 3.953, 18.39], [7.913, 4.591, 14.706], [2.274, 6.269, 19.664], [5.882, 6.469, 21.828], [2.369, 4.846, 18.113], [0.638, 5.053, 22.31], [2.386, 3.936, 22.029], [7.637, 8.858, 23.85], [0.636, 3.615, 23.845], [7.727, 0.079, 20.117], [9.386, 7.714, 23.419], [7.633, 2.622, 19.842], [3.781, 7.7, 19.385], [4.224, 5.293, 20.134], [9.069, 7.484, 13.687], [5.167, 6.251, 15.622], [9.562, 6.526, 19.688], [4.136, 10.305, 22.326], [0.607, 0.217, 20.273], [9.389, 6.466, 21.831], [0.454, 3.924, 17.506], [7.637, 10.306, 22.329], [5.888, 3.941, 22.031], [7.637, 1.173, 23.803], [2.387, 2.468, 23.427], [0.636, 10.305, 22.327], [9.39, 3.936, 22.027], [7.64, 5.052, 22.308], [0.64, 1.171, 23.803], [4.134, 8.856, 23.847], [9.453, 1.383, 19.6], [4.137, 1.17, 23.802], [9.434, 0.002, 18.085], [5.911, 5.229, 18.159], [9.241, 2.717, 17.858], [6.264, 2.885, 17.235], [5.887, 9.194, 22.039], [7.64, 3.615, 23.841], [5.887, 1.222, 21.844], [5.885, 7.712, 23.417], [0.742, 7.453, 19.162], [7.65, 9.492, 18.382], [0.63, 5.152, 20.264], [4.136, 5.052, 22.31], [2.385, 9.191, 22.036], [7.543, 5.334, 20.139], [9.387, 1.217, 21.845], [8.058, 7.832, 19.423], [7.634, 6.418, 23.781], [1.171, 2.43, 16.232], [2.344, 1.224, 19.76], [9.346, 5.198, 18.192], [5.922, 8.092, 18.167], [4.136, 3.613, 23.843], [6.23, 7.809, 16.054], [4.184, 9.386, 18.409], [5.854, 6.556, 19.662], [8.156, 9.861, 12.849], [2.598, 2.691, 14.633], [4.922, 5.462, 12.855], [8.852, 3.433, 13.173], [5.695, 4.528, 14.704], [8.014, 6.952, 16.305], [4.105, 10.491, 20.193], [4.012, 3.664, 15.934], [0.236, 5.096, 15.906], [6.177, 0.995, 15.946], [2.214, 1.468, 12.738], [5.818, 0.203, 18.165], [4.152, 0.569, 12.569], [3.775, 0.877, 15.038], [5.938, 0.468, 13.656], [4.836, 7.696, 12.447], [2.471, 4.424, 12.768], [4.292, 9.132, 16.272], [5.838, 1.517, 19.774], [0.758, 0.454, 16.912]]}, "structure_after_r2SCAN": {"cell_angstrom": [10.5, 10.5, 29.0], "elements": "O Si O Si O O Si Si O Si O Si O O O O Si O O O O Si Si O O O Si O O O O O Si O O O O Si O O O O Si O O Si Si Si O O O Si O O Si O O O O O O Si Si O O O O O Si Si Si Si O Hf O O Hf O O O Hf Hf O O O Hf O Hf O Hf O O Hf O O O O Hf O O O O O Hf Hf O O Hf Hf O O Hf Hf O Hf O O Hf O O O O O O O O Hf O Hf O Hf O O O O O O Hf O O O Hf Hf Hf O Yb O In Yb O O O O Yb O O Yb O O Yb O O In Yb", "tags": "00111000011111000101011110011001010101110110101111110011011000000000001111222222211212111121222212111111212122222222212111122221112212121111211111111111111111111111", "positions_angstrom": [[10.264, 2.8, 5.427], [2.263, 7.018, 6.972], [10.43, 4.943, 12.847], [7.913, 8.415, 12.947], [3.641, 7.013, 10.961], [3.798, 2.827, 8.216], [10.419, 5.594, 7.467], [8.931, 3.667, 5.936], [3.517, 6.931, 5.968], [3.371, 9.824, 14.922], [7.154, 0.475, 10.133], [4.69, 2.789, 9.582], [7.559, 4.837, 12.204], [5.113, 9.508, 11.002], [2.628, 7.058, 8.552], [5.298, 7.05, 7.792], [6.586, 6.3, 8.384], [10.176, 1.834, 12.968], [7.691, 7.498, 8.45], [8.974, 6.369, 10.445], [1.378, 5.684, 6.788], [0.837, 1.709, 11.869], [7.556, 0.876, 13.16], [8.956, 2.462, 9.832], [0.603, 0.456, 10.843], [4.754, 1.205, 6.275], [3.985, 2.627, 6.612], [7.894, 1.803, 14.465], [6.57, 8.4, 13.856], [5.816, 10.239, 8.246], [1.142, 0.468, 6.057], [3.722, 9.256, 13.427], [9.658, 3.0, 8.497], [4.627, 3.03, 12.974], [2.437, 2.69, 6.064], [4.046, 3.9, 10.538], [10.167, 6.987, 8.244], [7.546, 6.019, 11.139], [6.33, 2.917, 9.61], [7.354, 9.833, 16.042], [7.506, 3.908, 5.15], [1.489, 8.439, 10.541], [5.649, 10.457, 9.842], [3.308, 9.922, 7.367], [0.904, 3.171, 11.076], [5.055, 7.336, 6.205], [0.541, 9.605, 9.956], [9.083, 7.515, 9.295], [6.468, 5.768, 9.916], [7.59, 2.079, 11.974], [9.527, 8.967, 9.853], [1.097, 4.657, 11.762], [1.452, 8.335, 6.463], [1.031, 9.946, 8.464], [2.294, 7.064, 10.159], [4.561, 1.242, 10.18], [5.306, 8.948, 5.982], [1.372, 5.786, 10.639], [7.146, 7.545, 11.703], [5.923, 6.235, 5.34], [10.247, 4.506, 8.649], [1.723, 9.815, 7.042], [6.281, 4.722, 5.911], [6.855, 5.044, 7.4], [4.933, 3.802, 5.983], [8.547, 2.899, 7.319], [9.44, 5.187, 6.246], [0.447, 2.175, 7.912], [0.943, 2.064, 6.342], [4.836, 10.209, 6.94], [4.076, 4.311, 12.106], [7.5, 2.029, 10.341], [2.697, 0.146, 17.73], [9.45, 6.144, 14.873], [0.861, 6.515, 23.346], [0.856, 8.956, 23.407], [9.61, 2.568, 22.985], [2.606, 6.564, 21.387], [4.356, 6.514, 23.344], [2.607, 1.316, 21.403], [2.606, 7.81, 22.976], [4.541, 4.13, 17.599], [1.089, 2.499, 18.683], [9.607, 9.289, 21.594], [1.816, 9.732, 15.277], [6.109, 2.568, 22.985], [4.169, 2.61, 18.845], [7.924, 4.08, 18.057], [8.151, 4.657, 14.807], [2.49, 6.355, 19.237], [6.104, 6.568, 21.386], [2.616, 4.931, 17.727], [0.86, 5.151, 21.869], [2.607, 4.034, 21.588], [7.858, 8.957, 23.409], [0.858, 3.713, 23.404], [7.923, 0.216, 19.712], [9.607, 7.812, 22.978], [7.961, 2.787, 19.548], [4.004, 7.742, 19.02], [4.464, 5.34, 19.684], [9.154, 7.541, 13.437], [5.437, 6.356, 15.197], [9.797, 6.655, 19.266], [4.358, 10.403, 21.885], [0.822, 0.299, 19.847], [9.61, 6.564, 21.39], [0.678, 4.066, 17.214], [7.859, 10.404, 21.888], [6.109, 4.039, 21.59], [7.859, 1.271, 23.362], [2.608, 2.566, 22.985], [0.858, 10.403, 21.886], [9.611, 4.034, 21.586], [7.861, 5.151, 21.867], [0.861, 1.269, 23.362], [4.356, 8.955, 23.406], [9.689, 1.52, 19.222], [4.359, 1.269, 23.361], [9.607, 0.143, 17.702], [6.166, 5.366, 17.733], [9.469, 2.858, 17.509], [6.402, 2.871, 17.229], [6.109, 9.293, 21.598], [7.861, 3.713, 23.4], [6.108, 1.32, 21.403], [6.107, 7.811, 22.976], [0.987, 7.532, 18.711], [7.865, 9.615, 18.018], [0.844, 5.246, 19.818], [4.357, 5.15, 21.868], [2.607, 9.289, 21.594], [7.776, 5.464, 19.722], [9.608, 1.315, 21.404], [8.352, 7.985, 19.035], [7.856, 6.516, 23.34], [1.369, 2.554, 15.965], [2.556, 1.333, 19.362], [9.552, 5.348, 17.776], [6.139, 8.21, 17.878], [4.357, 3.712, 23.401], [6.44, 7.898, 15.798], [4.355, 9.468, 18.101], [6.057, 6.646, 19.26], [8.295, 9.992, 12.695], [2.812, 2.834, 14.453], [4.964, 5.537, 12.636], [8.945, 3.462, 13.227], [5.979, 4.623, 14.323], [8.264, 7.182, 16.044], [4.258, 10.561, 19.817], [4.38, 3.705, 15.648], [0.541, 5.247, 15.618], [6.169, 1.078, 15.745], [2.269, 1.54, 12.636], [5.958, 0.268, 17.852], [4.213, 0.651, 12.438], [3.856, 0.929, 14.859], [6.019, 0.546, 13.481], [4.9, 7.754, 12.37], [2.518, 4.47, 12.66], [4.435, 9.166, 16.012], [6.113, 1.718, 19.337], [0.924, 0.556, 16.573]]}, "run_times": ["melt and quench of 2 cells with the learned potential PET-MAD, 64 runs (164 atoms): 4,088 to 6,541 s each on 4 vCPUs (AMD EPYC).", "r²SCAN relaxation in VASP, 127 runs (164 atoms): 902 to 9,894 s each on 16 vCPUs (AMD EPYC, Intel Xeon).", "HSE06 single point in VASP, 4 runs (164 atoms): 1,234 to 2,274 s each on 16 vCPUs (AMD EPYC).", "r²SCAN relaxation in VASP, with no result as it passed its time limit: 24,004 s on 16 vCPUs (AMD EPYC)."]}